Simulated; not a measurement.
{"formula": "Ba2Mg3In4Ga", "space_group": "P-4m2", "property": "optical response and colour of a metal", "method": {"name": "r²SCAN", "program": "dft", "known_error": "In our tests on 21 metals, its reflectance near 633 nm missed the measured one by 4 percentage points in the median, but by 19 to 28 in copper, TiN and AuAl₂, and in an earlier test by 38 in VN."}, "notes": ["The spectrum is that of independent particles, without local fields or spin–orbit coupling. The free electrons' damping isn't calculated, but taken as 0.1 eV. The transitions between bands are smeared by 0.1 eV, and their lifetimes, which would smooth peaks and dips, are left out.", "A reflectance is a flat surface's at normal incidence, and the colour is that of its mirror reflection in daylight. They and ε are means over polarisations. The film is free-standing and has that mean ε, and the sunlight is AM1.5G. The sphere is far smaller than the wavelength, and a value for a range is a mean over photon energy.", "The lowest plasmon is taken as the first energy at which ε₁ rises through zero with an ε₂ under 2, or under 5 if that zero is sharp. The strongest peak of energy loss can lie far higher. Over 8 eV ε₁ often grazes zero, so the plasmon can be many eV wide, and another zero could have counted. Its energy hasn't been tested against measurement."], "structure": {"cell": {"a": 4.812, "c": 12.36}, "sites": [["Ba", "2g", 0, 0.5, 0.2404], ["Mg", "1a", 0, 0, 0], ["Mg", "2g", 0, 0.5, 0.6373], ["In", "1c", 0.5, 0.5, 0.5], ["In", "1d", 0, 0, 0.5], ["In", "2g", 0, 0.5, 0.8702], ["Ga", "1b", 0.5, 0.5, 0]], "relaxed_in": "r²SCAN", "starting_structure": "a calculated one from the Alexandria database"}, "values": {"unscreened_plasma_energy_of_free_electrons_eV": 4.24, "least_unscreened_plasma_energy_over_polarisations_eV": 2.49, "polarisation_of_plasmon_and_onset": "across c", "lowest_plasmon_eV": 10.49, "interband_onset_eV": null, "reflectance_percent": {"450 nm": 59, "550 nm": 55, "633 nm": 57, "650 nm": 57}, "permittivity_at_633_nm": {"ε1": -2.6, "ε2": 20}, "interband_ε2": {"0.5 eV": 59, "0.75 eV": 28, "1 eV": 24, "1.25 eV": 17, "1.5 eV": 17, "2 eV": 19, "3 eV": 12, "5 eV": 3.6}, "plasmonic_quality_−ε1/ε2_at_633_nm": 0.13, "colour_CIELAB": {"L*": 80, "a*": 1, "b*": -3, "C*": 3}, "sunlight_absorbed_by_an_opaque_piece_percent": 40, "daylight_through_a_10_nm_film_percent": 23, "width_of_hyperbolic_range_eV": 0.0, "absorption_of_a_small_sphere_in_water_um2_per_um3": {"400 to 700 nm": 16, "700 to 1350 nm": 6.7}, "mean_interband_ε2_from_800_to_2500_nm": 26}, "ground_state": {"method": "r²SCAN", "program": "dft", "energy_above_hull_meV_per_atom": 64, "magnetic_order": "none"}, "notes_on_the_results": {"notes": ["The free electrons' plasma energy is 4.24 eV (4.9 across c and 2.5 along c). The plasmon is given for light polarised across c, where the crystal conducts best. That polarisation's ε₁ first rises through zero at 1.71 eV, but with an ε₂ of 21 that is too damped to count as a plasmon. The lowest zero that is sharp, or has little loss, is the plasmon at 10.49 eV.", "Up to 8 eV, the mean ε₂ of the transitions between bands has a local peak of 22 at 1.8 eV. For light polarised across c, the ε₂ of the transitions between bands is already over 1 at 0.3 eV, the lowest energy that is looked at, so no onset is given. A clear window, in which it stays under 1 just above the plasmon, is looked for only where the plasmon lies under 5 eV.", "At 633 nm, by axis, ε is −6.3 + 21i across c and 4.7 + 19i along c. Depending on the polarisation, it reflects 61% across c and 49% along c, a contrast of 12 points.", "The absorption of a small sphere of it in water has no strong, clear peak between 0.5 and 5 eV, but rises to 142 μm² per μm³ by 5 eV. The sphere's plasmon needs ε₁ near −3.5 and a small ε₂.", "From 1.73 eV to 2.46 eV, ε₁ is negative for one polarisation and positive for another, and that is the widest of several such stretches. But to count as hyperbolic it has to be larger in size than ε₂ in both, and no such range is 0.05 eV wide. Within that stretch it comes nearest at 1.92 eV, where ε is −5.9 + 22i across c and 4.8 + 18i along c."]}, "run_times": {"this_property": ["r²SCAN single point with independent-particle optics (10 atoms, 200 k-points, 147 bands, k·p interpolation between the k-points): 2.1 min on 4 vCPUs (AMD EPYC)."]}}